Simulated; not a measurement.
{"formula": "Cu2O(SO4)", "space_group": "C2/m", "property": "lattice thermal conductivity", "of": {"temperature_K": 600}, "method": {"name": "the phonons' Boltzmann equation by relaxation times, with three-phonon and isotope scattering but none by spins, and wave-like tunnelling between branches, on forces from r²SCAN", "program": "The DFT code and phono3py 4.13, with our own scripts for the force constants", "known_error": "In our tests near 300 K, some in PBEsol, crystals that were too anharmonic for this method or had imaginary modes came out at 0.3 to 4 times the measured value."}, "notes": ["An element's sites are numbered in the order in which the structure lists them.", "Wavevectors q are in the reciprocal axes of the conventional cell.", "The remaining notes are on the crystal's structure and ground state.", "r²SCAN can choose the wrong magnetic order, or give one to a crystal that really has none."], "caution": "Some of these results are doubtful; see the notes after them.", "values": {"conductivity_W_per_m_K": null}, "structure": {"cell": {"a": 9.352, "b": 6.302, "c": 7.67, "beta": 122.55}, "sites": [["Cu", "4e", 0.25, 0.25, 0], ["Cu", "4i", 0.0723, 0, 0.2183], ["S", "4i", 0.4014, 0, 0.6842], ["O", "4i", 0.1505, 0, 0.0214], ["O", "4i", 0.2975, 0, 0.4571], ["O", "4i", 0.3012, 0, 0.7782], ["O", "8j", 0.0137, 0.3076, 0.7494]], "relaxed_in": "r²SCAN", "starting_structure": "a measured one from the Crystallography Open Database"}, "ground_state": {"method": "r²SCAN", "program": "dft", "energy_above_hull_meV_per_atom": 17, "magnetic_order": "antiferromagnetic"}, "notes_on_the_results": {"notes": ["The conductivity isn't settled, since the fitted force constants give imaginary phonons, among them one of 11i cm⁻¹ at q = (2/3, 0, −2/3) (in the Brillouin zone of C2/m), moving the atoms mostly along b, with 71% of its kinetic energy on Cu (40% on Cu2 and 31% on Cu1) and 22% on O, so the crystal may be unstable at 0 K in this method, though the error from the fit or the k-points can be as large in a soft mode.", "With the imaginary modes simply left out, phono3py gives 1.3 W/(m K) at 600 K, as a mean over directions, with principal values from 0.75 to 2.0. That is by relaxation times and tunnelling, and without four-phonon scattering. It may be far off, and counts as no value. In our test in DFT, five real crystals with modes of up to 110i cm⁻¹ came out at 0.3 to 1.9 times their measured conductivities.", "The forces are those of the antiferromagnetic state that was calculated, at 0 K. Its spins then have less symmetry than the crystal, so the fit averages the force constants over their domains, and misses the harmonic forces by 1.0%. Heat that the spins carry is left out, and so is their scattering of phonons. That scattering would lower the lattice's part, above all where the spins are disordered. In our test at 300 K, MnF₂, MnO and MnTe, and NiO and Fe₂O₃ with a U, came out at 0.7 to 1.4 times their measured conductivities, but Cr₂O₃ at 3.4 times.", "Its harmonic spectrum, by frozen waves, leaves it unsettled whether any mode is imaginary. The lowest came out at 8i cm⁻¹ at the zone-boundary point q = (1, 0, 0).", "The remaining notes are on the crystal's structure and ground state.", "In its magnetic order, a distortion shifts atoms by up to 0.02 Å, which is averaged out in the structure that is given.", "Without a U, the gap in r²SCAN of a compound with moments on an open d shell can be several times too narrow."]}, "run_times": {"this_property": ["Drawing of randomly displaced supercells: 4 s on 4 vCPUs (Intel Xeon).", "r²SCAN single point, 50 runs (spin-polarised): from 35 s (96 atoms, 6 k-points) to 3.5 min (160 atoms, 12 k-points) on 16 vCPUs, summing to 66 min.", "PBEsol+U single point, 2 runs (32 atoms, 24 k-points, spin-polarised): 26 to 34 s each on 4 vCPUs (AMD EPYC).", "PBEsol+U single point (32 atoms, 100 k-points, spin-polarised): 35 s on 16 vCPUs (AMD EPYC).", "PBEsol+U search for the lowest filling of the orbitals (32 atoms, 8 k-points, spin-polarised, light settings): 29 s on 4 vCPUs (AMD EPYC).", "PBEsol+U relaxation (32 atoms, 24 k-points, spin-polarised, 6 steps): 21 s on 16 vCPUs (AMD EPYC).", "PBEsol+U single point with band energies, 3 runs (32 atoms, 100 k-points, spin-polarised): from 35 s (bands at 10 k-points) to 87 s (bands at 84 k-points) on 16 vCPUs (AMD EPYC), summing to 2.9 min.", "PBEsol+U DFPT permittivity and Born charges with their ground state (32 atoms, 48 k-points, 64-point k-mesh for the field's response in a reduced basis, spin-polarised): 12 min on 16 vCPUs (AMD EPYC).", "phono3py, harmonic phonons, after a fit of force constants to given forces (16 atoms, 490 q-points): 2.5 min on 16 vCPUs (Intel Xeon).", "phono3py, phonon Boltzmann transport by relaxation times with three-phonon scattering, after a fit of force constants to given forces (16 atoms, 490 q-points): 3.8 min on 16 vCPUs (Intel Xeon).", "Together these used 23 vCPU-hours."]}}